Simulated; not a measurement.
{"material": "A free film of monoclinic (P2₁/c) HfO2 with (010) faces, 6 layers of cations thick, at its crystal's own lattice, with 1 × (NH3 taken up) on each face of the cell", "series": ["A free film of monoclinic (P2₁/c) HfO2 with (010) faces, 6 layers of cations thick, at its crystal's own lattice, with both faces ended alike. What changes is the ending.", "A free film of HfO2 with faces that come from the fluorite cube's {100}, 6 layers of cations thick, at its crystal's own lattice, with 1 × (NH3 taken up) on each face of the cell. What changes is the phase and its face.", "A free film of a compound in the phase monoclinic (P2₁/c) with (010) faces, 6 layers of cations thick, at its crystal's own lattice, with 1 × (NH3 taken up) on each face of the cell. What changes is the compound.", "A free film of monoclinic (P2₁/c) HfO2 with (010) faces, 6 layers of cations thick, at its crystal's own lattice, with n × (NH3 taken up) on each face of the cell. What changes is the number n."], "method": "Plane-wave PAW DFT in VASP 6.6.1, with static nuclei and a 600 eV cutoff, on a neutral periodic film of Hf12O24H6N2 with 14 Å of vacuum and a dipole correction. It was cut from the crystal's r²SCAN+rVV10 structure (indexed on a cell of 5.087, 5.183 and 5.249 Å at 90.0°, 99.3° and 90.0°), with a face of 5.087 × 5.249 Å at 80.7°. Energies are on a 2×2 k-mesh that is shifted off Γ. Levels are on a 2×2 one with Γ, which can miss a band's edge, and so are HSE06's energies, as differences from r²SCAN+rVV10's. One-shot HSE06 is HSE06's energy and levels on r²SCAN+rVV10's orbitals, without self-consistency. There is no vibrational energy, substrate or electrode. The learned potential PET-MAD, with an electrostatic term of ours, relaxed 483 arrangements of a face on 1 cut of the crystal, with the inside held, and then 33 whole films. It also relaxed 1 start made from the forms that like films take at another thickness or strain, in a smaller cell or in a like compound. This film comes from such a start. With steps from PET-MAD, r²SCAN+rVV10 relaxed 3 structures, and this is the lowest that keeps the phase. The others ended +0.14 and +0.22 eV from it. No larger cell was searched, and no other phase unless this film or a like one fell into it. Every atom was free, with no symmetry. The other functionals' values are single points on that structure and on its crystal's. By our own marks, a film keeps its phase if at most a twentieth of its middle layers' bonds break, as few are new, and as vectors they lie within 0.42 Å of the crystal's on average. A bond that moves by over 1.2 Å counts as broken.", "known_errors": ["r²SCAN+rVV10's adsorption energies of water, with no vibrations, against 10 heats measured on oxides' powders: 39% off on average (our mark is 25%), and 10 are too large in size; the changes between them are 59% off (mark 50%), and 26 of 33 go the right way. This missed our marks.", "r²SCAN+rVV10's adsorption energies of water and ammonia, with no vibrations, against 6 from thermal desorption off single faces of TiO2 and MgO: 24% off on average (our mark is 25%), and 5 are too large in size; the changes between them are 40% off (mark 50%), and 6 of 6 go the right way. This met our marks.", "r²SCAN+rVV10's surface energies with water, against 7 measured on powders: 62% off on average (our mark is 25%), and 0 are too large in size; the changes between them are 92% off (mark 50%), and 13 of 17 go the right way. This missed our marks.", "The crystals' ionisation energies in HSE06, one-shot or self-consistent, against 9 from photoemission on oxides and GaN: 7% off on average (our mark is 10%), and 3 are too large in size; the changes between them are 71% off (mark 50%), and 24 of 27 go the right way. This missed our marks.", "A search with twice the effort, from another seed, found a lower form, by over 0.02 J/m², in 3 of 34 films with an ending or moved ions that keep their phase. The largest gain was 0.09 J/m², or 8% of their mean surface energy.", "The records give the forms so found, but a film with no such start may have missed as much.", "With hydrogen on the faces, the levels depend on which of several nearly tied arrangements is lowest. In 33 of our first 94 watered films with several forms, those within 0.1 eV of each other differed by over 0.5 eV in the vacuum's step, and by up to 1.9 eV, or 30% of an ionisation energy.", "In PBEsol, Quantum ESPRESSO's energies for each area differ from VASP's by 1.1% on average, in 82 of our bare films.", "On average over the 348 of our bare HfO2 films that had both, one-shot HSE06 differs from self-consistent HSE06 by 0.3% in the energy for each area, +0.05 eV (+0.6%) in the ionisation energy and +0.13 eV (+2.5%) in the gap.", "Another code, our DFT code, with its own PAW files, puts the polar, antipolar and tetragonal crystals' r²SCAN+rVV10 energies over the monoclinic's within 2.1 meV per cation of VASP's, and within 3.5%."], "thickness_at_the_crystal's_density_nm": 1.55, "r²SCAN+rVV10_phase": "Of the 42 bonds that its middle has as cut, it has broken 2, and it has made 0 new. As vectors they lie 0.28 Å from the crystal's. The coordination there is 6.6. So it keeps its phase.", "energies": {"about": "The film's energy over that of its crystal and the gases, for the area of its two faces, so it's their mean. The cell takes up 2 NH3, as free molecules at 0 K.", "surface_energy_J_per_m2": {"r²SCAN+rVV10": 1.131, "r²SCAN": 1.01, "PBEsol": 0.898, "LDA": 0.9, "one-shot HSE06": 0.99, "HSE06": 0.985, "spread_as_percent_of_the_main_value": 21}, "the_compound's_usual_phase": "monoclinic (P2₁/c)", "the_film's_energy_over_that_phase's_crystal_and_the_gases_meV_per_cation": {"r²SCAN+rVV10": 310.0, "r²SCAN": 276.9, "PBEsol": 246.2, "LDA": 246.7, "one-shot HSE06": 271.4, "HSE06": 269.9}, "coverage": "3.80 × (NH3 taken up) per nm²", "energy_of_the_change_from_the_bare_film_eV": {"for": "each (NH3 taken up)", "r²SCAN+rVV10": -1.093, "r²SCAN": -0.91, "PBEsol": -0.954, "LDA": -1.37, "one-shot HSE06": -0.728, "HSE06": -0.734, "methods_agree_on_the_sign": "yes"}}, "r²SCAN+rVV10_stress": {"about": "The film's stress beyond its crystal's, as the mean of its two faces. It's positive where a face would shrink, and x is along the cell's first axis.", "surface_stress_N_per_m": {"xx": -0.26, "yy": 4.21, "xy": 0.81}}, "levels_eV": {"the_top's_vacuum_over_the_bottom's": {"r²SCAN+rVV10": 0.0, "r²SCAN": 0.0, "PBEsol": 0.0, "LDA": 0.0, "HSE06": 0.0}, "about_the_edges": "Against the vacuum beside each face. The film's own edges are its last filled and first empty levels, wherever in the film they lie. The crystal's edges are those of the bulk, placed by the mean potential at the middle layers' cations, so they leave out surface states and confinement.", "the_film's_own_edges": {"r²SCAN+rVV10": {"top": {"ionisation_energy": 5.85, "electron_affinity": 1.42}, "bottom": {"ionisation_energy": 5.85, "electron_affinity": 1.42}, "gap": 4.42}, "one-shot HSE06": {"top": {"ionisation_energy": 6.6, "electron_affinity": 0.93}, "bottom": {"ionisation_energy": 6.6, "electron_affinity": 0.93}, "gap": 5.66}, "HSE06": {"top": {"ionisation_energy": 6.58, "electron_affinity": 1.0}, "bottom": {"ionisation_energy": 6.58, "electron_affinity": 1.0}, "gap": 5.58}}, "the_crystal's_edges": {"r²SCAN+rVV10": {"top": {"ionisation_energy": 5.74, "electron_affinity": 1.18}, "bottom": {"ionisation_energy": 5.74, "electron_affinity": 1.18}, "gap": 4.55}, "one-shot HSE06": {"top": {"ionisation_energy": 6.47, "electron_affinity": 0.72}, "bottom": {"ionisation_energy": 6.47, "electron_affinity": 0.72}, "gap": 5.75}, "HSE06": {"top": {"ionisation_energy": 6.45, "electron_affinity": 0.79}, "bottom": {"ionisation_energy": 6.45, "electron_affinity": 0.79}, "gap": 5.66}}, "change_in_the_crystal's_ionisation_energy_from_the_bare_film_as_the_faces'_mean": {"r²SCAN+rVV10": -2.53, "one-shot HSE06": -2.53, "HSE06": -2.57, "methods_agree_on_the_sign": "yes"}}, "r²SCAN+rVV10_structure": {"about": "Coordinations are Hoppe's effective ones, with their weighted bond lengths. An anion's charge is Bader's, with its hydrogens'. A face's anions are those down to 1.2 Å under its outer layer of cations.", "space_group_within_0.05_A": "Pc", "its_cut_leaves_two_like_faces": true, "the_crystal": {"coordination": 6.8, "bond_A": 2.125, "bader_charge_e": 2.65, "anions": ["4 O on 3 cations at 2.08 Å, -1.30 e", "4 O on 4 cations at 2.19 Å, -1.35 e"]}, "layers_of_cations_from_the_top": {"coordination": [5.8, 6.6, 6.6, 6.6, 6.6, 5.8], "bond_A": [2.11, 2.13, 2.119, 2.119, 2.13, 2.11], "bader_charge_e": [2.61, 2.64, 2.65, 2.65, 2.64, 2.61]}, "spacings_between_them_A": [2.385, 2.639, 2.574, 2.639, 2.385], "their_changes_from_the_crystal's_percent": [-8.0, 1.8, -0.7, 1.8, -8.0], "each_face's_anions_and_any_foreign_ones_inside": {"top": ["1 NH3 on 1 cation at 2.35 Å, +0.07 e", "2 O on 2 cations at 2.00 Å, -1.28 e", "2 O on 4 cations at 2.21 Å, -1.36 e"], "bottom": ["1 NH3 on 1 cation at 2.35 Å, +0.07 e", "2 O on 2 cations at 2.00 Å, -1.28 e", "2 O on 4 cations at 2.21 Å, -1.36 e"]}, "cell_A": [[5.087, 0.0, 0.0], [0.849, 5.18, 0.0], [0.0, 0.0, 32.1]], "fractional_positions": {"H": "0.3533 0.8393 0.7822; 0.3869 0.1198 0.7610; 0.6401 0.8802 0.7606; 0.6394 0.3801 0.2394; 0.3863 0.6198 0.2390; 0.3525 0.3394 0.2178", "N": "0.4377 0.9243 0.7584; 0.4370 0.4243 0.2416", "O": "0.4696 0.4496 0.7295; 0.9531 0.9668 0.7289; 0.9982 0.4986 0.6727; 0.4952 0.9948 0.6690; 0.5059 0.4974 0.6493; 0.9969 0.0123 0.6477; 0.1012 0.6114 0.5938; 0.5391 0.0266 0.5865; 0.6121 0.5425 0.5716; 0.0601 0.1442 0.5697; 0.9336 0.8502 0.5139; 0.4430 0.0330 0.5023; 0.4429 0.5330 0.4977; 0.9335 0.3502 0.4861; 0.0599 0.6442 0.4303; 0.6118 0.0424 0.4284; 0.5388 0.5266 0.4135; 0.1009 0.1115 0.4062; 0.9964 0.5124 0.3523; 0.5054 0.9975 0.3507; 0.4947 0.4949 0.3310; 0.9976 0.9987 0.3273; 0.9525 0.4669 0.2711; 0.4686 0.9496 0.2705", "Hf": "0.2592 0.7521 0.6991; 0.7456 0.2412 0.6941; 0.7499 0.7378 0.6226; 0.2423 0.2574 0.6220; 0.2837 0.7999 0.5468; 0.7270 0.2287 0.5333; 0.7269 0.7287 0.4667; 0.2836 0.2999 0.4532; 0.2419 0.7575 0.3780; 0.7495 0.2378 0.3774; 0.7449 0.7413 0.3059; 0.2585 0.2522 0.3009"}}, "run_times": ["a crystal's r²SCAN+rVV10 relaxation in VASP, with steps from PET-MAD, 3 runs (12 to 24 atoms): 415 to 482 s each on 16 vCPUs (AMD EPYC).", "a search of the faces with the learned potential PET-MAD, 5 runs (36 to 44 atoms): 112 to 227 s each on 16 vCPUs (AMD EPYC, Intel Xeon).", "a film's r²SCAN+rVV10 relaxation in VASP, with steps from PET-MAD, 4 runs (36 to 44 atoms): 446 to 525 s each on 16 vCPUs (AMD EPYC, Intel Xeon).", "relaxations with the learned potential PET-MAD, 4 runs (36 to 44 atoms): 22 to 32 s each on 8 vCPUs (AMD EPYC, Intel Xeon).", "a film's single points in VASP, in r²SCAN+rVV10, r²SCAN, PBEsol and the LDA, with Bader's charges by critic2, 2 runs (36 to 44 atoms): 526 to 581 s each on 16 vCPUs (AMD EPYC, Intel Xeon).", "a film's one-shot HSE06 single point in VASP, after one in r²SCAN+rVV10, 2 runs (36 to 44 atoms): 325 to 344 s each on 16 vCPUs (Intel Xeon).", "a film's HSE06 single point in VASP, after one in r²SCAN+rVV10, 2 runs (36 to 44 atoms): 1,711 to 2,075 s each on 32 vCPUs (Intel Xeon).", "a crystal's single points in VASP, in r²SCAN+rVV10, r²SCAN, PBEsol and the LDA, with Bader's charges by critic2 (12 atoms): 205 s on 8 vCPUs (AMD EPYC).", "a crystal's one-shot HSE06 single point in VASP, after one in r²SCAN+rVV10, 2 runs (12 atoms): 109 to 135 s each on 8 vCPUs (AMD EPYC).", "a crystal's HSE06 single point in VASP, after one in r²SCAN+rVV10 (12 atoms): 406 s on 16 vCPUs (Intel Xeon).", "a crystal's single points in VASP, in r²SCAN+rVV10, r²SCAN, PBEsol and the LDA, with Bader's charges by critic2 (12 atoms): 176 s on 16 vCPUs (AMD EPYC).", "a crystal's HSE06 single point in VASP, after one in r²SCAN+rVV10 (12 atoms): 583 s on 32 vCPUs (AMD EPYC).", "a crystal's r²SCAN+rVV10 relaxation in VASP, with steps from PET-MAD, 6 runs (12 atoms): 264 to 519 s each on 8 vCPUs (AMD EPYC).", "a molecule's r²SCAN+rVV10 relaxation in VASP, and its single points in the other functionals (4 atoms): 344 s on 16 vCPUs (Intel Xeon)."]}